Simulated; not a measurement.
{"formula": "MgGa2TeO6", "space_group": "C2/c", "property": "lattice thermal conductivity", "of": {"temperature_K": 600}, "method": {"name": "the phonons' Boltzmann equation with three-phonon, four-phonon and isotope scattering, and wave-like tunnelling between branches, on forces from r²SCAN", "program": "The DFT code, phono3py 4.13 and FourPhonon 1.3, with our own scripts for the force constants", "known_error": "In our test of r²SCAN near 300 K on 44 crystals that are bonded in three dimensions, it lay typically 13% above single crystals' measured values and 50% above polycrystals', and one in ten was off by a factor of 2."}, "notes": ["The crystal is taken as perfectly ordered, and any mixing of its elements on one kind of site, as in a solid solution, would usually lower the conductivity, and greatly if their masses differ widely.", "The conductivity is a mean over directions, for the perfect lattice as it is at 0 K, whether or not that survives to this temperature.", "The force constants were fitted to the forces in 70 randomly displaced supercells, with Born charges found by perturbation theory with r²SCAN.", "The strongest bonds set the cubic forces' share, which says little of a loosely held atom.", "The carriers' medians are weighted by the heat that each mode carries, and that of the free path needn't be the product of the other two. These medians follow whichever modes still carry the heat, so more scattering can raise them.", "Branches are counted from the lowest at each wavevector.", "The phonons' mesh has 350 wavevectors, and a listed mode's share of the heat is that of all its equivalent wavevectors together. The modes nearest Γ also stand for the longer waves that the mesh misses, so their shares, and those of the lowest frequencies, depend on the mesh.", "Tunnelling between branches is in the conductivity, and is left out of the shares of the heat and of the medians.", "An element's sites are numbered in the order in which the structure lists them.", "Wavevectors q are in the reciprocal axes of the conventional cell.", "The values leave out spin–orbit coupling.", "The remaining notes are on the crystal's structure and ground state.", "The gap in r²SCAN is typically 20 to 30% too narrow, by our tests."], "structure": {"cell": {"a": 10.369, "b": 8.609, "c": 5.509, "beta": 103.03}, "sites": [["Mg", "4e", 0, 0.0926, 0.25], ["Ga", "8f", 0.2126, 0.4009, 0.2628], ["Te", "4e", 0, 0.7174, 0.25], ["O", "8f", 0.0994, 0.1075, 0.6406], ["O", "8f", 0.1173, 0.2358, 0.1021], ["O", "8f", 0.1658, 0.4303, 0.559]], "relaxed_in": "r²SCAN", "starting_structure": "a calculated one from the Alexandria database"}, "values": {"conductivity_W_per_m_K": 3.7, "conductivity_by_axis_W_per_m_K": {"a": 3.6, "b": 3.0, "c": 4.5}, "principal_conductivities_W_per_m_K": [3.0, 3.6, 4.7], "isotopically_pure_conductivity_W_per_m_K": 3.8, "conductivity_in_100_nm_grains_W_per_m_K": 3.0, "conductivity_by_axis_within_one_100_nm_grain_W_per_m_K": {"a": 2.8, "b": 2.3, "c": 3.8}, "frequency_below_which_heat_is_carried_in_100_nm_grains_cm-1": {"50%": 71, "90%": 218}, "percent_of_heat_by_the_lowest_three_branches_in_100_nm_grains": 65, "lattice_thermal_diffusivity_mm2_per_s": 1.2, "isochoric_heat_capacity_MJ_per_m3_K": 3.19, "heat_carriers": {"median_free_path_nm": 21, "median_speed_km_per_s": 2.9, "median_lifetime_ps": 6.2, "percent_of_heat_capacity_that_carries_half_the_heat": 0.68}, "frequency_below_which_heat_is_carried_cm-1": {"50%": 59, "90%": 177}, "percent_of_heat_by_frequency_cm-1": {"0 to 50": 38, "50 to 100": 38, "100 to 150": 11, "150 to 200": 5, "200 to 250": 3, "250 to 300": 1, "over 300": 5}, "percent_of_heat_by_branch": {"1": 27, "2": 28, "3": 18, "4": 4, "5": 1, "6": 2, "7 to 60": 19}, "modes_that_carry_the_most_heat": [{"branch": 3, "at": "q = (1/5, 0, 0)", "equivalent_wavevectors": 2, "frequency_cm-1": 38, "speed_km_per_s": 5.6, "lifetime_ps": 24, "percent_of_heat": 3.4}, {"branch": 2, "at": "q = (1/5, 0, 0)", "equivalent_wavevectors": 2, "frequency_cm-1": 23, "speed_km_per_s": 3.6, "lifetime_ps": 56, "percent_of_heat": 3.3}, {"branch": 3, "at": "q = (1/5, 1/5, 0)", "equivalent_wavevectors": 4, "frequency_cm-1": 56, "speed_km_per_s": 5.1, "lifetime_ps": 11, "percent_of_heat": 2.6}, {"branch": 3, "at": "q = (0, 1/5, 0)", "equivalent_wavevectors": 2, "frequency_cm-1": 39, "speed_km_per_s": 4.9, "lifetime_ps": 18, "percent_of_heat": 2.6}, {"branch": 2, "at": "q = (0, 1/5, 0)", "equivalent_wavevectors": 2, "frequency_cm-1": 28, "speed_km_per_s": 3.6, "lifetime_ps": 28, "percent_of_heat": 2.1}, {"branch": 1, "at": "q = (0, 0, 1/7)", "equivalent_wavevectors": 2, "frequency_cm-1": 28, "speed_km_per_s": 3.2, "lifetime_ps": 29, "percent_of_heat": 2.0}, {"branch": 2, "at": "q = (0, 0, 1/7)", "equivalent_wavevectors": 2, "frequency_cm-1": 31, "speed_km_per_s": 3.4, "lifetime_ps": 25, "percent_of_heat": 2.0}, {"branch": 1, "at": "q = (1/5, 0, 0)", "equivalent_wavevectors": 2, "frequency_cm-1": 19, "speed_km_per_s": 2.9, "lifetime_ps": 51, "percent_of_heat": 1.9}], "heat_capacity_weighted_anharmonic_linewidth_percent_of_frequency": 3.9, "cubic_forces_at_classical_thermal_displacements_percent_of_harmonic": 22, "four_phonon_percent_of_heat_carrying_phonons_scattering": 9, "tunnelling_percent_of_conductivity": 16}, "ground_state": {"method": "r²SCAN", "program": "dft", "energy_above_hull_meV_per_atom": 57, "magnetic_order": "none"}, "notes_on_the_results": {"notes": ["The direction of the lowest principal value lies along b.", "The conductivity would be 8% higher without four-phonon scattering, and unchanged in the relaxation-time approximation.", "Our own correction for the longest sound waves, which phono3py's mesh samples poorly, gives 12% of the conductivity.", "The grains' walls are taken to scatter every phonon. The conductivity in grains includes 0.60 W/(m K) of tunnelling, which was calculated again with the walls' scattering added to the modes' widths. The values by axis within one grain include tunnelling.", "Tunnelling isn't calculated again for the mean values without four-phonon scattering and with one isotope of each element, but is held at 0.60 W/(m K).", "By the fitted force constants, the lowest optical mode at Γ is 77 cm⁻¹, with 60% of its kinetic energy on Ga, 23% on O (11% on O3) and 14% on Te; and the lowest mode of the waves that double the cell, at q = (1/2, 1/2, 0), is 52 cm⁻¹, with 42% of its kinetic energy on Ga, 28% on Te and 23% on O. A mode can be low because its atoms are heavy, so these shares needn't show which atom is held most loosely.", "A separate calculation of its harmonic spectrum, by frozen waves, found no imaginary mode at its own wavevectors."]}, "run_times": {"this_property": ["Drawing of randomly displaced supercells: 2 s on 4 vCPUs (AMD EPYC).", "r²SCAN single point, 66 runs: from 8 s (100 atoms, 2 k-points) to 19 s (100 atoms, 2×2×2 k-mesh) on 16 vCPUs (AMD EPYC), summing to 13 min.", "r²SCAN single point, 8 runs (60 atoms): from 14 s (4 k-points) to 22 s (6 k-points) on 4 vCPUs (AMD EPYC), summing to 2.3 min.", "r²SCAN DFPT permittivity and Born charges with their ground state (20 atoms, 48 k-points, further k-points of its own for the field's response): 21 s on 16 vCPUs (AMD EPYC).", "phono3py and FourPhonon, phonon Boltzmann transport with three-phonon scattering and randomly sampled four-phonon processes, after a fit of force constants to given forces (20 atoms, 350 three-phonon q-points): 5.0 min on 16 vCPUs (AMD EPYC).", "Together these used 5.0 vCPU-hours."]}}